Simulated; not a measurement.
{"molecule": "GeMe3(OCH2CF3)", "what": "The cross section and rate for the ionisation of trimethyl(2,2,2-trifluoroethoxy)germane by electrons, with its polarisability, in the gas", "formula": "C5H11F3GeO", "ligands": {"Me": "methyl", "OCH2CF3": "2,2,2-trifluoroethoxo"}, "about": "Each species is calculated as one molecule in vacuum, in its lowest form found. Molecules are chosen to fill series, and some have never been made.", "series": ["The ions of MMe3(OCH2CF3), in the gas", "The ions of GeMe3X, in the gas"], "method": {"structure": "The lowest form found of the neutral, a singlet, from starts that the learned potential OrbMol-v2 proposed. It was relaxed in ωB97X-D3(BJ), in PySCF.", "cross_section": "The binary-encounter-Bethe (BEB) model of Kim and Rudd (Phys. Rev. A 50, 3954), a formula with no fitted constant, on the binding and kinetic energies of Hartree–Fock orbitals from PySCF 2.15.1. Those are in def2-TZVP. The level with the largest share (84%) of the orbital that ωB97X-D3(BJ)'s ion lacks is moved to ωB97M-V's vertical ionisation energy, as is any that lies above that, and the others keep Hartree–Fock's energies, which are often too deep. The rates depend strongly on those levels, so they're rougher than the peak. It's the total over all the ions that a collision gives, but leaves out excitation followed by autoionisation. Orbitals of like energies are listed together. Atoms beyond Ne have that basis uncontracted, and SBKJC core potentials, after Huo and Kim (Chem. Phys. Lett. 319, 576). Ionisation from those cores is left out.", "on_G₀W₀'s_levels": "The same sum, on ωB97X-D3(BJ)'s orbitals in that basis, with their binding energies from PySCF's G₀W₀ (density-fitted, by analytic continuation), and with no level moved. Each estimates a band of the photoelectron spectrum, without spin–orbit coupling, though beyond about 20 eV a real band often breaks up into satellites. Levels that DFT puts deeper than 40 eV only keep DFT's energies, and are marked so. A level's make-up is Löwdin's, in the free atoms' orbitals.", "dipole_and_polarisability": "ωB97M-V without its VV10 term, in PySCF, with all electrons in x2c-TZVPPall and diffuse functions. The polarisability is the electronic part alone, from the dipole in small static fields."}, "checks_against_measurements": ["On 13 measured peak cross sections of main-group molecules (etchants, CO2 and halides of Si, Ga, Ge and Sn), BEB on Hartree–Fock's levels is off by a mean of 1.54 Å² (20.6%), and it misses the limits that were set beforehand (20% in values, 50% in their differences, and 85% of those with the right sign). Its mean signed error is -9.8%, and its largest is 3.71 Å². Its differences between related molecules are 38% off, and 10 of the 11 that are clearly not zero have the right sign. On those 13, BEB on G₀W₀'s levels is off by 22.7%, and misses the limits too. On 7 more (alcohols, oxides of nitrogen and C2H2), which are too few to judge, the two are off by 12.5% and 20.6%, or 16.1% and 19.5% with a rough value for SiMe4.", "The rates, and the cross sections away from the peak, aren't checked.", "On 240 measured photoelectron bands up to 20 eV, of 50 small closed-shell molecules with no metal (matched in order), G₀W₀ is off by a mean of 0.24 eV (1.6%) and at most 1.0 eV, which passes the limit of 3% that was set beforehand. On 58 measured first bands of closed shells, many with heavy atoms, G₀W₀ is off by a mean of 0.15 eV (1.3%) and at most 0.5 eV, which passes the limit of 3% that was set beforehand. Radicals' aren't checked.", "On 16 measured polarisabilities (of hydrides, halides, three metallocenes and OsO4), ωB97M-V is off by a mean of 0.31 Å³ (3.6%), which passes the limit of 6% that was set beforehand, as do its trends. It had no case like this one, so this counts as unchecked."], "vertical_ionisation_energy_eV": {"ωB97M-V": 9.85, "PBE0-D3(BJ)": 9.52, "r²SCAN-D4": 9.26, "B2GP-PLYP-D3(BJ)": 10.0}, "Hartree–Fock_orbitals_[binding_eV,kinetic_eV,electrons]": [[11.2, 37.1, 2, "moved to the ionisation energy"], [11.6, 31.3, 2], [12.8, 49.0, 4], [14.9, 27.1, 4], [15.0, 29.9, 4], [15.5, 25.8, 4], [16.1, 41.4, 2], [16.5, 52.0, 2], [17.0, 46.7, 2], [17.5, 94.0, 2], [17.9, 85.6, 4], [18.7, 56.8, 2], [19.2, 82.3, 2], [19.4, 65.9, 2], [21.2, 59.1, 2], [22.2, 73.7, 4], [24.6, 65.4, 2], [25.3, 33.4, 4], [26.4, 30.8, 2], [28.1, 58.0, 2], [36.6, 67.9, 2], [44.2, 105.2, 4], [46.7, 91.3, 2], [305.9, 435.9, 8], [312.8, 436.5, 2], [559.1, 794.4, 2], [716.5, 1013.3, 6]], "BEB_cross_section_Å²": {"10 eV": 0.0174, "12 eV": 0.314, "15 eV": 1.22, "20 eV": 4.59, "30 eV": 10.7, "50 eV": 16.7, "70 eV": 18.6, "100 eV": 18.8, "200 eV": 15.8, "500 eV": 9.7, "1000 eV": 6.0}, "its_peak": {"eV": 88, "Å²": 18.9}, "BEB_rate_coefficient_for_Maxwellian_electrons_m³_per_s": {"kT = 2 eV": {"value": 2.2e-16, "with_the_methods'_highest_and_lowest_ionisation_energies": [2.1e-16, 2.8e-16]}, "kT = 3 eV": {"value": 2.1e-15, "with_the_methods'_highest_and_lowest_ionisation_energies": [2.1e-15, 2.4e-15]}, "kT = 5 eV": {"value": 1.7e-14, "with_the_methods'_highest_and_lowest_ionisation_energies": [1.7e-14, 1.8e-14]}, "kT = 10 eV": {"value": 1e-13, "with_the_methods'_highest_and_lowest_ionisation_energies": [1e-13, 1.1e-13]}}, "on_G₀W₀'s_levels": {"G₀W₀_levels_[binding_eV,kinetic_eV,electrons,make-up]": [[10.2, 50.3, 2, "44% O 2p, 37% C 2p"], [10.8, 41.4, 2, "46% C 2p, 30% O 2p"], [11.6, 41.1, 4, "38% C 2p, 30% O 2p"], [14.0, 42.6, 2, "46% C 2p, 24% H 1s"], [14.1, 30.6, 6, "56% C 2p, 35% H 1s"], [14.5, 54.3, 2, "36% C 2p, 36% F 2p"], [14.7, 46.3, 4, "42% C 2p, 29% F 2p"], [14.9, 77.1, 2, "73% F 2p"], [15.3, 66.5, 4, "57% F 2p, 21% C 2p"], [15.5, 51.3, 2, "32% F 2p, 32% C 2p"], [16.2, 64.9, 2, "59% F 2p, 22% C 2p"], [16.7, 64.4, 2, "62% F 2p, 20% C 2p"], [16.7, 81.6, 2, "93% F 2p"], [17.4, 39.9, 2, "35% C 2p"], [18.8, 51.8, 2, "32% F 2p, 30% C 2p"], [20.1, 74.2, 4, "70% F 2p"], [22.1, 69.1, 2, "45% F 2p"], [22.4, 34.2, 4, "51% C 2s, 38% H 1s"], [23.3, 33.7, 2, "46% C 2s, 29% H 1s"], [24.6, 55.9, 2, "33% C 2s"], [31.0, 67.7, 2, "60% O 2s"], [38.1, 105.6, 4, "82% F 2s"], [40.7, 89.6, 2, "68% F 2s, 20% C 2s"], [279.9, 435.5, 8, "99% C 1s", "DFT's"], [286.1, 435.9, 2, "100% C 1s", "DFT's"], [522.7, 793.8, 2, "100% O 1s", "DFT's"], [674.6, 1012.8, 6, "100% F 1s", "DFT's"]], "BEB_cross_section_Å²": {"12 eV": 0.351, "15 eV": 1.66, "20 eV": 5.79, "30 eV": 12.7, "50 eV": 19.2, "70 eV": 21.1, "100 eV": 21.3, "200 eV": 17.7, "500 eV": 10.8, "1000 eV": 6.68}, "its_peak": {"eV": 86, "Å²": 21.4}, "BEB_rate_coefficient_for_Maxwellian_electrons_m³_per_s": {"kT = 2 eV": 2.7e-16, "kT = 3 eV": 2.7e-15, "kT = 5 eV": 2.1e-14, "kT = 10 eV": 1.2e-13}, "agreement": "Its first level, at 10.22 eV, is 4% above ωB97M-V's vertical ionisation energy. Its peak is 13% above that on Hartree–Fock's levels, and its rate at kT = 3 eV is 25% above theirs."}, "in_ωB97M-V": {"dipole_moment_D": 2.79, "mean_polarisability_Å³": 14.6}, "atoms_in_ωB97X-D3(BJ)_Å": "Ge 0.000 0.000 0.000; C -0.809 0.613 1.659; H -0.085 0.484 2.479; H -1.080 1.677 1.606; H -1.706 0.025 1.904; C 1.520 1.075 -0.545; H 1.255 2.141 -0.585; H 2.352 0.943 0.164; H 1.859 0.760 -1.542; C 0.442 -1.888 0.051; H 1.254 -2.076 0.771; H 0.774 -2.221 -0.943; H -0.435 -2.483 0.344; F -1.220 2.940 -0.809; C -2.084 2.341 -1.665; F -1.550 2.435 -2.893; F -3.220 3.070 -1.655; C -2.371 0.900 -1.257; O -1.242 0.094 -1.318; H -2.834 0.947 -0.254; H -3.132 0.521 -1.961", "run_times": ["ωB97X-D3(BJ) relaxations of a neutral species, with its vibrations, and its single points in four functionals and with spin–orbit coupling, and its ions at that structure, its Hartree–Fock orbitals and its dipole in small fields, in PySCF (21 atoms): 2,034 s on 8 vCPUs (Intel Xeon).", "ωB97X-D3(BJ) single points of a neutral and its cation, with the neutral's Hartree–Fock orbitals and G0W0 levels, in PySCF (21 atoms): 253 s on 8 vCPUs (Intel Xeon)."]}